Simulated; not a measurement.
{"formula": "MgPt3Cu2", "space_group": "Cmmm", "property": "electric field gradients and quadrupole couplings", "method": {"name": "r²SCAN", "program": "dft", "known_error": "These runs use's own PAW data, which differ from the ground state's."}, "notes": ["The gradients are for atoms at rest. Vzz is the tensor's principal value of largest size. A coupling is the size of eQVzz/h, for the isotope's tabulated quadrupole moment Q (Stone, IAEA, INDC(NDS)-0833, 2021). A site's number counts its element's sites in the structure's order.", "Spin–orbit coupling is left out, which can move the gradients at and beside Pt. In our tests it moved some heavy elements' by next to nothing, and Bi's in Bi₂Se₃ by over half."], "caution": "Some of these results are doubtful; see the notes after them.", "values": {"sites": {"Mg": {"Vzz_1e21_V_per_m2": -0.87, "asymmetry": 0.29, "isotope": "25Mg", "quadrupole_coupling_size_MHz": 4.19, "highest_NQR_line_MHz": 1.24}, "Pt1": {"Vzz_1e21_V_per_m2": 10.3, "asymmetry": 0.7, "Vzz_axis": "along c"}, "Pt2": {"Vzz_1e21_V_per_m2": 12.1, "asymmetry": 0.33, "Vzz_axis": "at 54° to its shortest bond (to Cu)"}, "Cu1": {"Vzz_1e21_V_per_m2": -1.5, "asymmetry": 0.18, "isotope": "63Cu", "quadrupole_coupling_size_MHz": 7.96, "highest_NQR_line_MHz": 4.0}, "Cu2": {"Vzz_1e21_V_per_m2": -1.17, "asymmetry": 0.26, "isotope": "63Cu", "quadrupole_coupling_size_MHz": 6.24, "highest_NQR_line_MHz": 3.15}, "Cu3": {"Vzz_1e21_V_per_m2": -0.93, "asymmetry": 0.65, "isotope": "63Cu", "quadrupole_coupling_size_MHz": 4.95, "highest_NQR_line_MHz": 2.64}}}, "structure": {"cell": {"a": 3.97, "b": 11.833, "c": 7.196}, "sites": [["Mg", "4i", 0, 0.1594, 0], ["Pt", "4k", 0, 0, 0.263], ["Pt", "8n", 0, 0.3345, 0.2557], ["Cu", "2b", 0.5, 0, 0], ["Cu", "2c", 0.5, 0, 0.5], ["Cu", "4j", 0, 0.1705, 0.5]], "relaxed_in": "r²SCAN", "starting_structure": "a calculated one from the Alexandria database"}, "ground_state": {"method": "r²SCAN", "program": "dft", "energy_above_hull_meV_per_atom": 30, "magnetic_order": "none"}, "notes_on_the_results": {"notes": ["By Löwdin's projections in the DFT code, Pt1's d orbitals hold 9.24 electrons, and dxy + dx²−y² − (dxz + dyz)/2 − dz² is −0.14, with z along the axis of Vzz; Pt2's d orbitals hold 9.26 electrons, and dxy + dx²−y² − (dxz + dyz)/2 − dz² is −0.13, with z along the axis of Vzz. These counts move charge from anions to cations, so they compare only between sites with like neighbours, and to about 0.03 electron. A positive imbalance makes Vzz more positive, but uneven p orbitals, which aren't counted, often outweigh it.", "The gradient at Pt1 and Pt2 is what is left of large parts that cancel.", "At Mg, Cu1, Cu2 and Cu3, a coarser mesh of k-points may change the gradient by up to a quarter, or by 0.04 × 10²¹ V/m² where it is small.", "We haven't compared a gradient at Pt1 and Pt2 with measurement, so the known error doesn't cover it."]}, "run_times": {"this_property": ["r²SCAN single point with electric field gradients (12 atoms, 1,152 k-points): 2.1 min on 4 vCPUs (Intel Xeon).", "r²SCAN single point with electric field gradients on a coarser k-mesh as a check (12 atoms, 540 k-points): 25 s on 4 vCPUs (Intel Xeon).", "r²SCAN single point (12 atoms, 540 k-points): 16 s on 16 vCPUs (AMD EPYC).", "Together these used 14 vCPU-minutes."]}}